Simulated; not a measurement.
{"formula": "YPd7Au4", "space_group": "P-1", "property": "relaxed structure and formation energy", "method": {"name": "r²SCAN", "program": "dft", "known_error": "On alloys and other crystals with few anions or none in our tests, it missed measured formation enthalpies by 0.05 eV per atom and volumes by 1.5% on average. Its competing phases and elements may have used any of our builds. Put on one zero, their energies agreed within 0.13 meV per atom in nine of ten, but about one magnetic run in fifty ended in another state."}, "notes": ["A learned potential took the relaxation's first steps, and DFT finished it. No distortion of lower symmetry was looked for, except any that an order of spins or orbitals brings, so the crystal may be unstable against one.", "The values with spin–orbit coupling rest on a further run, with no atom moved. All the others leave it out.", "The hull is built from a list of measured and predicted phases of these elements, in the same method. Most of those were relaxed by a learned potential and then loosely by DFT, which in a few left the potential's cell as it was.", "In our tests the cohesive energies of 22 transition metals missed by 0.4 eV per atom on average, and a compound carries its elements' errors in proportion.", "The states at the Fermi level are averaged over about 0.1 eV.", "A label such as Pd1 counts that element's sites, in the structure's order.", "The formation energy is relative to hcp Y (ferromagnetic in r²SCAN, unlike the real metal; the moments lower that metal by about 40 meV per Y atom), fcc Pd (ferromagnetic in r²SCAN, unlike the real metal; the moments lower that metal by about 10 meV per Pd atom) and fcc Au.", "Our list of phases has no other structure of this formula, so none was compared."], "structure": {"cell": {"a": 4.952, "b": 5.708, "c": 7.612, "alpha": 101.85, "beta": 109.25, "gamma": 90.32}, "sites": [["Y", "1a", 0, 0, 0], ["Pd", "1c", 0, 0.5, 0], ["Pd", "2i", 0.0004, 0.669, 0.6685], ["Pd", "2i", 0.496, 0.9191, 0.6676], ["Pd", "2i", 0.4996, 0.7456, 0.9998], ["Au", "2i", 0.0036, 0.1727, 0.6638], ["Au", "2i", 0.4947, 0.5774, 0.3298]], "relaxed_in": "r²SCAN", "before_relaxation": {"source": "a calculated one from the Alexandria database", "space_group": "P-1", "cell": {"a": 4.963, "b": 5.812, "c": 7.644, "alpha": 101.76, "beta": 108.61, "gamma": 90.11}, "sites": [["Y", "1a", 0, 0, 0], ["Pd", "1c", 0, 0.5, 0], ["Pd", "2i", 0.001, 0.6685, 0.6689], ["Pd", "2i", 0.4959, 0.9182, 0.6678], ["Pd", "2i", 0.4998, 0.7455, 0.9996], ["Au", "2i", 0.003, 0.172, 0.6635], ["Au", "2i", 0.4953, 0.5783, 0.3303]]}}, "values": {"formation_energy_eV_per_atom": -0.367, "energy_above_hull_meV_per_atom": 13, "cohesive_energy_eV_per_atom": 4.24, "band_gap_eV": 0.0, "states_at_fermi_level_per_eV_per_atom": 0.3, "unenhanced_sommerfeld_coefficient_mJ_per_K2_per_mol_of_atoms": 0.71, "density_g_per_cm3": 13.59, "volume_Å3_per_atom": 16.51, "magnetic_order": "none", "formation_energy_with_spin_orbit_eV_per_atom": -0.371, "band_gap_with_spin_orbit_eV": 0.0, "states_at_fermi_level_with_spin_orbit_per_eV_per_atom": 0.31, "dimensions_of_bonding": 3, "is_polar": false, "nearest_neighbours_Å": {"Pd–Au": 2.8, "Y–Pd": 2.83}, "neighbours": {"Y": "10 Pd at 2.83 to 2.88 Å and 2 Au at 2.93 Å [cuboctahedron]", "Pd1": "4 Au (2 at 2.82 and 2 at 2.85 Å), 6 Pd (2 at 2.84, 2 at 2.85 and 2 at 2.88 Å) and 2 Y at 2.85 Å [cuboctahedron]", "Pd2 and Pd3": "6 Au at 2.82 to 2.90 Å, 1 Y at 2.83 to 2.86 Å and 5 Pd at 2.84 to 2.90 Å [cuboctahedron]", "Pd4": "3 Au (1 at 2.80, 1 at 2.86 and 1 at 2.87 Å), 7 Pd at 2.80 to 2.90 Å and 2 Y at 2.86 and 2.88 Å [cuboctahedron]", "Au1": "8 Pd at 2.83 to 2.90 Å, 3 Au (1 at 2.83, 1 at 2.84 and 1 at 2.87 Å) and 1 Y at 2.93 Å [cuboctahedron]", "Au2": "9 Pd at 2.80 to 2.89 Å and 3 Au (1 at 2.84, 1 at 2.87 and 1 at 2.89 Å) [cuboctahedron]"}, "lowest_mixture_of_other_formulas": [{"formula": "YPd6Au2", "space_group": "P4_2/mnm", "share_of_atoms": 0.5, "formation_energy_eV_per_atom": -0.463, "structure_is_from": "Alexandria"}, {"formula": "YPd6Au5", "space_group": "Cmmm", "share_of_atoms": 0.333, "formation_energy_eV_per_atom": -0.391, "structure_is_from": "OQMD"}, {"formula": "PdAu", "space_group": "I4_1/amd", "share_of_atoms": 0.167, "formation_energy_eV_per_atom": -0.111, "structure_is_from": "our own calculations"}], "energy_above_that_mixture_meV_per_atom": 13}, "notes_on_the_results": {"notes": ["The relaxed crystal is itself among the listed phases, one from Alexandria.", "No lower state came from starting with parallel spins."]}, "run_times": {"relaxation_and_ground_state": ["The learned potential PET-MAD, first guess at the structure, which DFT may not use (12 atoms): 26 s on 4 vCPUs (AMD EPYC).", "r²SCAN single point (12 atoms, 48 k-points, spin-polarised): 25 s on 4 vCPUs (AMD EPYC).", "r²SCAN single point, 4 runs (12 atoms): from 9 s (144 k-points, light settings) to 28 s (480 k-points) on 16 vCPUs (AMD EPYC), summing to 67 s.", "r²SCAN relaxation, 2 runs (12 atoms): 24 s (216 k-points, 5 steps) and 44 s (480 k-points, 4 steps) on 16 vCPUs (AMD EPYC).", "r²SCAN single point with band energies (12 atoms, 240 k-points, bands at 562 k-points): 33 s on 16 vCPUs (AMD EPYC).", "r²SCAN single point with density of states (12 atoms, 96 k-points, 768-point k-mesh for the density of states): 21 s on 16 vCPUs (AMD EPYC).", "r²SCAN+SOC single point with density of states (12 atoms, 96 k-points, 768-point k-mesh for the density of states): 97 s on 16 vCPUs (AMD EPYC).", "Together these used 80 vCPU-minutes."]}}